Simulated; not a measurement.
{"formula": "La2Si3O9", "space_group": "P6_3/m", "property": "relaxed structure and formation energy", "method": {"name": "r²SCAN", "program": "dft", "known_error": "On oxides and halides in our tests, it missed measured formation enthalpies by 0.07 eV per atom and volumes by 1% on average. Its competing phases and elements may have used one too. Put on one zero, their energies agreed within 0.13 meV per atom in nine of ten, but about one magnetic run in fifty ended in another state."}, "notes": ["A learned potential took the relaxation's first steps, and DFT finished it. No distortion of lower symmetry was looked for, except any that an order of spins or orbitals brings, so the crystal may be unstable against one.", "The hull is built from a list of measured and predicted phases of these elements, in the same method. Most of those were relaxed by a learned potential and then loosely by DFT, which in a few left the potential's cell as it was.", "A label such as O1 counts that element's sites, in the structure's order.", "The formation energy is relative to double hcp La, diamond Si and O₂ molecules.", "The relaxed crystal is itself among the listed phases, one from the Materials Project.", "The gap in r²SCAN is typically 20 to 30% too narrow, by our tests."], "caution": "Some of these results are doubtful; see the notes after them.", "values": {"formation_energy_eV_per_atom": -3.347, "energy_above_hull_meV_per_atom": 43, "cohesive_energy_eV_per_atom": 6.73, "band_gap_eV": 4.9, "gap_is_direct": false, "least_direct_gap_eV": 5.02, "density_g_per_cm3": 4.15, "volume_Å3_per_atom": 14.47, "magnetic_order": "none", "dimensions_of_bonding": 3, "is_polar": false, "nearest_neighbours_Å": {"Si–O": 1.61, "La–O": 2.39}, "neighbours": {"La": "6 O (3 at 2.39 and 3 at 2.51 Å)", "Si": "4 O (2 at 1.61, 1 at 1.64 and 1 at 1.65 Å) [SiO₄ tetrahedron, angles 106 to 113°]", "O1": "2 Si at 1.64 and 1.65 Å (133° apart)", "O2": "1 Si at 1.61 Å and 2 La at 2.39 and 2.51 Å"}, "shortest_distances_of_other_pairs_Å": {"Si–Si": 3.01, "La–Si": 3.57, "La–La": 3.96}, "lowest_mixture_of_other_formulas": [{"formula": "La2Si2O7", "space_group": "P-1", "share_of_atoms": 0.786, "formation_energy_eV_per_atom": -3.49, "structure_is_from": "the Materials Project"}, {"formula": "SiO2", "space_group": "P3_221", "share_of_atoms": 0.214, "formation_energy_eV_per_atom": -3.021, "structure_is_from": "the Materials Project"}], "energy_above_that_mixture_meV_per_atom": 43}, "structure": {"cell": {"a": 6.786, "c": 10.161}, "sites": [["La", "4f", "1/3", "2/3", 0.0272], ["Si", "6h", 0.2738, 0.0398, 0.25], ["O", "6h", 0.0338, 0.7938, 0.25], ["O", "12i", 0.0419, 0.6362, 0.6175]], "relaxed_in": "r²SCAN", "before_relaxation": {"source": "a calculated one from the Materials Project", "space_group": "P6_3/m", "cell": {"a": 6.842, "c": 10.256}, "sites": [["La", "4f", "1/3", "2/3", 0.0211], ["Si", "6h", 0.2709, 0.0339, 0.25], ["O", "6h", 0.029, 0.791, 0.25], ["O", "12i", 0.036, 0.6325, 0.6173]]}}, "notes_on_the_results": {"notes": ["Through its 6 O, La shares edges with 3 La, and corners with 6 Si. Through its 4 O, Si shares corners with 4 La and 2 Si (Si–O–Si 133°).", "Learned potentials relaxed some other structures of this formula and put them higher, and DFT didn't calculate them, so one may still be lower. The nearest is in space group P-1, and is estimated to lie about 35 meV per atom higher.", "No moments survive from a start with parallel spins.", "The band gap is indirect, from K to Γ. The least direct gap lies at a point near k = (0.28, 0.33, 0). Here k is in the reciprocal axes of the conventional cell."]}, "run_times": {"relaxation_and_ground_state": ["The learned potential PET-MAD, first guess at the structure, which DFT may not use (28 atoms): 30 s on 4 vCPUs (AMD EPYC).", "r²SCAN single point (28 atoms, 48 k-points, spin-polarised): 13 s on 4 vCPUs (AMD EPYC 9R45).", "r²SCAN single point (28 atoms, 144 k-points): 12 s on 16 vCPUs (Intel Xeon).", "r²SCAN relaxation (28 atoms, 48 k-points, 6 steps): 26 s on 4 vCPUs (Intel Xeon).", "r²SCAN single point with band energies, 3 runs (28 atoms, 48 k-points): from 9 s (bands at 8 k-points) to 25 s (bands at 25 k-points) on 4 vCPUs, summing to 43 s.", "Together these used 11 vCPU-minutes."]}}